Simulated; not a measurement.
{"formula": "AgBi(SeO4)2", "space_group": "I-4", "property": "Pockels effect", "method": {"name": "r²SCAN perturbation theory for χ⁽²⁾, the Raman tensors, the Born charges and the vibrations at Γ, in a clamped cell at 0 K and at low optical frequency", "program": "The DFT code, with our own scripts for combining those by Veithen, Gonze and Ghosez's formula", "known_error": "In our tests on ten bulk crystals with gaps over 1.5 eV in r²SCAN, a main entry was typically 16% from the measured one and 0.6 to 1.3 times it, but three or four times off against films of AlN and GaN, and other entries were rougher."}, "notes": ["r is in Voigt's notation, with x, y and z along a, b and c. Symmetry gives the entries that aren't listed, and all change sign in the inverted crystal.", "Each largest value is over all polarisations of the light and directions of the field. The field's sense, which isn't given, is the one that makes r positive, and its parts' signs follow that.", "A field E changes the refractive index n by −n³rE/2.", "The tests that give the known error had no compound of Bi.", "The values leave out spin–orbit coupling.", "The remaining notes are on the crystal's structure and ground state.", "r²SCAN puts Cu's and Ag's filled d levels too high, so such a compound's gap is typically 0.8 to 1.5 eV too narrow, and can close.", "With spin–orbit coupling a gap in r²SCAN is usually too narrow, so it needn't be nearer the real one than the gap without."], "values": {"largest_r_pm_per_V": 7.47, "largest_n3r_pm_per_V": 75.0, "largest_n3r_over_the_permittivity_along_the_field_pm_per_V": 2.22, "of_the_largest_r": {"light_polarised": "along a", "field": "along c", "electrons_part_pm_per_V": 1.13, "ions_part_pm_per_V": 6.35, "clamped_permittivity_along_the_field": 35.1, "vibrations_that_give_most": [{"frequency_cm-1": 62, "part_pm_per_V": 6.42, "kinetic_energy": "63% on Bi, 19% on Se and 16% on O"}]}, "of_the_largest_n3r_over_the_permittivity": {"light_polarised": "at θ = 64° from z and φ = 0° from x", "field": "at θ = 45° from z and φ = 9° from x", "refractive_index": 2.15, "r_pm_per_V": 7.04, "electrons_part_pm_per_V": 1.28, "ions_part_pm_per_V": 5.75, "clamped_permittivity_along_the_field": 31.5, "vibrations_that_give_most": [{"frequency_cm-1": 62, "part_pm_per_V": 3.66, "kinetic_energy": "63% on Bi, 19% on Se and 16% on O"}, {"frequency_cm-1": 70, "part_pm_per_V": 1.2, "kinetic_energy": "51% on Bi and 41% on Ag"}]}, "r_pm_per_V": {"r13": 7.47, "r51": 4.94, "r41": 0.72, "r63": -0.1}, "electrons_parts_pm_per_V": {"r13": 1.13, "r51": 1.16, "r41": 0.01, "r63": 0.01}, "ions_parts_pm_per_V": {"r13": 6.35, "r51": 3.78, "r41": 0.71, "r63": -0.11}, "refractive_indices_for_light_polarised": {"across c": 2.157, "along c": 2.121}}, "structure": {"cell": {"a": 5.12, "c": 11.748}, "sites": [["Ag", "2a", 0, 0, 0], ["Bi", "2c", 0, 0.5, 0.25], ["Se", "2b", 0, 0, 0.5], ["Se", "2d", 0, 0.5, 0.75], ["O", "8g", 0.1276, 0.2372, 0.4216], ["O", "8g", 0.1349, 0.7391, 0.8247]], "relaxed_in": "r²SCAN", "starting_structure": "a calculated one, made by putting other elements into a structure from the Materials Project or the Crystallography Open Database and relaxing it with the learned potential PET-OMat"}, "ground_state": {"method": "r²SCAN", "program": "dft", "energy_above_hull_meV_per_atom": 0, "magnetic_order": "none"}, "notes_on_the_results": {"notes": ["The electrons' response keeps r²SCAN's own gap, which is about 2.5 eV on its k-mesh, though a mesh can miss the band edges. The cell is clamped, as above its acoustic resonances, so the part that a piezoelectric strain adds is left out.", "The product n³r is largest for about the same light and field as r."]}, "run_times": {"this_property": ["r²SCAN DFPT Raman tensors and χ⁽²⁾ with their ground state (12 atoms, 5×5×5 k-mesh, further k-points of its own for the field's response): 2.1 min on 16 vCPUs (Intel Xeon).", "r²SCAN DFPT Γ-point phonons, permittivity and Born charges with their ground state (12 atoms, 128 k-points, further k-points of its own for the field's response): 29 s on 16 vCPUs (AMD EPYC).", "Together these used 41 vCPU-minutes."]}}